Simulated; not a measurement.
{"formula": "Fe2As3Te", "space_group": "Pm", "property": "relaxed structure and formation energy", "method": {"name": "r²SCAN", "program": "dft", "known_error": "On magnetic metals in our tests, it missed measured formation enthalpies by 0.08 eV per atom and volumes by 2% on average. Its competing phases and elements may have used any of our builds. Put on one zero, their energies agreed within 0.13 meV per atom in nine of ten, but about one magnetic run in fifty ended in another state."}, "notes": ["A learned potential took the relaxation's first steps, and DFT finished it. No distortion of lower symmetry was looked for, except any that an order of spins or orbitals brings, so the crystal may be unstable against one.", "The values with spin–orbit coupling rest on a further run, with no atom moved and the spins started along c. All the others leave it out.", "The hull is built from a list of measured and predicted phases of these elements, in the same method. Most of those were relaxed by a learned potential and then loosely by DFT, which in a few left the potential's cell as it was.", "In our tests the cohesive energies of 22 transition metals missed by 0.4 eV per atom on average, and a compound carries its elements' errors in proportion.", "The states at the Fermi level are averaged over about 0.1 eV.", "A label such as Fe1 counts that element's sites, in the structure's order.", "Our list of phases has no other structure of this formula, so none was compared.", "r²SCAN can give a metal moments that are too large, or that the real one lacks, and can choose the wrong order."], "structure": {"cell": {"a": 5.226, "b": 3.201, "c": 6.077, "beta": 90.53}, "sites": [["Fe", "1a", 0, 0, 0], ["Fe", "1b", 0.4832, 0.5, 0.5137], ["As", "1a", 0.1732, 0, 0.3742], ["As", "1a", 0.8028, 0, 0.6398], ["As", "1b", 0.2836, 0.5, 0.8532], ["Te", "1b", 0.67, 0.5, 0.14]], "relaxed_in": "r²SCAN", "before_relaxation": {"source": "a calculated one from the Open Quantum Materials Database", "space_group": "Pm", "cell": {"a": 5.319, "b": 3.113, "c": 6.076, "beta": 90.58}, "sites": [["Fe", "1a", 0, 0, 0], ["Fe", "1b", 0.4833, 0.5, 0.5136], ["As", "1a", 0.1722, 0, 0.3702], ["As", "1a", 0.8032, 0, 0.6419], ["As", "1b", 0.2834, 0.5, 0.8501], ["Te", "1b", 0.6685, 0.5, 0.1413]]}}, "values": {"formation_energy_eV_per_atom": -0.074, "energy_above_hull_meV_per_atom": 51, "cohesive_energy_eV_per_atom": 3.44, "band_gap_eV": 0.0, "states_at_fermi_level_per_eV_per_atom": 0.23, "unenhanced_sommerfeld_coefficient_mJ_per_K2_per_mol_of_atoms": 0.54, "density_g_per_cm3": 7.58, "volume_Å3_per_atom": 16.94, "magnetic_order": "ferrimagnetic", "kind_of_order_is_decided_in_this_method": true, "net_moment_μB_per_formula_unit": 0.05, "formation_energy_with_spin_orbit_eV_per_atom": -0.073, "band_gap_with_spin_orbit_eV": 0.0, "states_at_fermi_level_with_spin_orbit_per_eV_per_atom": 0.23, "dimensions_of_bonding": 3, "is_polar": true, "nearest_neighbours_Å": {"Fe–As": 2.32, "Fe–Te": 2.48}, "neighbours": {"Fe1": "4 As (2 at 2.36, 1 at 2.41 and 1 at 2.44 Å) and 2 Te at 2.51 Å [FeAs₄Te₂ octahedron, angles 79 to 98°]", "Fe2": "5 As (1 at 2.32, 2 at 2.42 and 2 at 2.43 Å) and 1 Te at 2.48 Å [FeAs₅Te octahedron, angles 82 to 97°]", "As1": "3 Fe (2 at 2.42 and 1 at 2.44 Å) and 1 As at 2.53 Å", "As2": "3 Fe (1 at 2.41 and 2 at 2.43 Å) and 1 As at 2.53 Å", "As3": "3 Fe (1 at 2.32 and 2 at 2.36 Å) and 1 Te at 2.66 Å", "Te": "3 Fe (1 at 2.48 and 2 at 2.51 Å), 1 As at 2.66 Å and 2 Te at 3.20 Å"}, "shortest_distances_of_other_pairs_Å": {"Fe–Fe": 3.2}, "lowest_mixture_of_other_formulas": [{"formula": "FeAs2", "space_group": "Pnnm", "share_of_atoms": 0.5, "formation_energy_eV_per_atom": -0.134, "structure_is_from": "the Materials Project"}, {"formula": "FeAsTe", "space_group": "P2_1/c", "share_of_atoms": 0.5, "formation_energy_eV_per_atom": -0.116, "structure_is_from": "the Materials Project"}], "energy_above_that_mixture_meV_per_atom": 51}, "notes_on_the_results": {"notes": ["Through its 4 As, Fe1 shares corners with 8 Fe (Fe–As–Fe 85 to 129°). Through its 5 As, Fe2 shares edges with 2 Fe, and corners with 6 Fe (Fe–As–Fe 125 to 129°). That count leaves out Te.", "The formation energy is relative to ferromagnetic bcc Fe, black As (not its usual form) and trigonal Te.", "Its opposed Fe moments are equal, as in an antiferromagnet, and it counts as ferrimagnetic only because no symmetry relates their sites."]}, "run_times": {"relaxation_and_ground_state": ["The learned potential PET-OMat, first guess at the structure, which DFT may not use (6 atoms): 7 s on 4 vCPUs (AMD EPYC).", "r²SCAN single point, 12 runs (6 atoms): from 13 s (90 k-points, spin-polarised) to 58 s (288 k-points, spin-polarised, light settings) on 4 vCPUs (AMD EPYC), summing to 6.2 min.", "r²SCAN single point, 17 runs (spin-polarised): from 10 s (12 atoms, 168 k-points, light settings) to 20 s (6 atoms, 840 k-points) on 16 vCPUs (AMD EPYC), summing to 4.0 min.", "r²SCAN relaxation, 8 runs (spin-polarised): from 20 s (6 atoms, 378 k-points, 7 steps) to 43 s (12 atoms, 180 k-points, 7 steps) on 16 vCPUs (AMD EPYC), summing to 4.0 min.", "r²SCAN single point with band energies (6 atoms, 840 k-points, bands at 572 k-points, spin-polarised): 35 s on 16 vCPUs (AMD EPYC).", "r²SCAN single point with density of states (6 atoms, 200 k-points, 1,600-point k-mesh for the density of states, spin-polarised): 12 s on 16 vCPUs (AMD EPYC).", "r²SCAN+SOC single point with density of states (6 atoms, 200 k-points, 1,600-point k-mesh for the density of states): 57 s on 16 vCPUs (AMD EPYC).", "Together these used 3.0 vCPU-hours."]}}